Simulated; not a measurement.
{"series": "Wet etching by HCl, with 3 further water molecules: Si–SiH₃, with H or SiH₃ on the centre", "what_changes": "the number of SiH₃ groups on the centre", "about": "These values are gathered from the members' own records, and the series may have further members that aren't given here. A pair of members is compared in the methods that have both. The methods disagree on it if two put it in opposite orders, each by more than any stated margin, and it's otherwise too close to tell if one is within that margin. Signs are counted likewise. A percentage is null where the mean size is within the margin. Agreement between methods doesn't show that they're right.", "quantities": [{"quantity": "the free-energy barrier at 25 °C, in kJ/mol, as the largest rise from the separate reactants, their complex or an intermediate", "methods_and_checks": ["Each cluster is a free molecule, whose name gives the bond that breaks after a dash, or as atoms 1 and 2 of its SMILES, and one step's rate isn't a film's etch rate. The functionals' values are def2-TZVPD single points by PySCF 2.15.1, in SMD water unless another continuum is named, on B3LYP-D4's structures, which a learned potential proposed, and with B3LYP-D4's vibrations. Any CCSD(T) is Psi4 1.11's DLPNO, with MP2's correction to the basis limit and ωB97M-V's solvation. The separate reactants are the cluster alone, and the etchant with its waters, each at 1 mol/L but for water, which is pure. Every method's barrier is along the path whose top is the lowest found by ωB97M-V, though it may start from a minimum beside that path, and every method's highest free energy is on that same path, which needn't be the lowest by the other methods. These calculations missed their check against measurements. ωB97M-V's barriers are 13 kJ/mol (17%) off on average for molecules in water, and order 49 of 53 clearly different pairs rightly, but its differences are about as far off as the measured ones are large. Against films' etch rates it's 27 kJ/mol (30%) off for Si, Ge and their compounds, and 44 (54%) too low for metals' oxides. It orders only 24 of 35 clear pairs of films rightly, and wrongly makes nitride faster than silica in dilute HF, and Ge slower than Si in H₂O₂.", "The etchant's parts start together, and the cost of bringing them together from a dilute bath is left out."], "members": [{"member": "SiH₃–SiH₃", "note": "Direct. Its zero leaves out the coming together of Cl⁻ and H₃O⁺ from a dilute bath, whose free energy is +22 kJ/mol by ωB97M-V at 1 mol/L, from three waters round each. Its record lists a doubt.", "ωB97M-V": 131.4, "PBE0-D3(BJ)": 131.6, "r²SCAN-D4": 135.8, "LC-ωPBE-D3(BJ)": 140.3, "CCSD(T)": 137.7, "ωB97M-V in C-PCM": 140.2}, {"member": "SiH₂(SiH₃)–SiH₃", "note": "Direct. Its zero leaves out the coming together of Cl⁻ and H₃O⁺ from a dilute bath, whose free energy is +22 kJ/mol by ωB97M-V at 1 mol/L, from three waters round each.", "ωB97M-V": 126.4, "PBE0-D3(BJ)": 130.8, "r²SCAN-D4": 133.0, "LC-ωPBE-D3(BJ)": 135.0, "CCSD(T)": 135.2, "ωB97M-V in C-PCM": 131.1}, {"member": "SiH(SiH₃)₂–SiH₃", "note": "Direct. Its zero leaves out the coming together of Cl⁻ and H₃O⁺ from a dilute bath, whose free energy is +22 kJ/mol by ωB97M-V at 1 mol/L, from three waters round each.", "ωB97M-V": 138.6, "PBE0-D3(BJ)": 141.8, "r²SCAN-D4": 144.5, "LC-ωPBE-D3(BJ)": 146.7, "CCSD(T)": 148.7, "ωB97M-V in C-PCM": 147.6}], "agreement": {"margin": 4.0, "all methods": {"on_each_member's_sign": {"agree": 3, "disagree": 0}, "on_each_pair's_order": {"agree": 2, "disagree": 0, "too_close_to_tell": 1}}, "PBE0-D3(BJ) against ωB97M-V": {"on_each_member's_sign": {"agree": 3, "disagree": 0}, "on_each_pair's_order": {"agree": 2, "disagree": 0, "too_close_to_tell": 1}, "mean_difference": 2.6, "mean_absolute_difference_as_percent_of_the_mean_size": 2.0, "mean_absolute_difference_in_changes_between_members_as_percent_of_their_mean_size": 34.4}, "r²SCAN-D4 against ωB97M-V": {"on_each_member's_sign": {"agree": 3, "disagree": 0}, "on_each_pair's_order": {"agree": 2, "disagree": 0, "too_close_to_tell": 1}, "mean_difference": 5.63, "mean_absolute_difference_as_percent_of_the_mean_size": 4.3, "mean_absolute_difference_in_changes_between_members_as_percent_of_their_mean_size": 18.0}, "LC-ωPBE-D3(BJ) against ωB97M-V": {"on_each_member's_sign": {"agree": 3, "disagree": 0}, "on_each_pair's_order": {"agree": 3, "disagree": 0}, "mean_difference": 8.53, "mean_absolute_difference_as_percent_of_the_mean_size": 6.5, "mean_absolute_difference_in_changes_between_members_as_percent_of_their_mean_size": 6.6}, "CCSD(T) against ωB97M-V": {"on_each_member's_sign": {"agree": 3, "disagree": 0}, "on_each_pair's_order": {"agree": 2, "disagree": 0, "too_close_to_tell": 1}, "mean_difference": 8.4, "mean_absolute_difference_as_percent_of_the_mean_size": 6.4, "mean_absolute_difference_in_changes_between_members_as_percent_of_their_mean_size": 31.1}, "ωB97M-V in C-PCM against ωB97M-V": {"on_each_member's_sign": {"agree": 3, "disagree": 0}, "on_each_pair's_order": {"agree": 3, "disagree": 0}, "mean_difference": 7.5, "mean_absolute_difference_as_percent_of_the_mean_size": 5.7, "mean_absolute_difference_in_changes_between_members_as_percent_of_their_mean_size": 35.2}}}, {"quantity": "the path's highest free energy above the separate reactants at 25 °C, in kJ/mol", "methods_and_checks": ["Each cluster is a free molecule, whose name gives the bond that breaks after a dash, or as atoms 1 and 2 of its SMILES, and one step's rate isn't a film's etch rate. The functionals' values are def2-TZVPD single points by PySCF 2.15.1, in SMD water unless another continuum is named, on B3LYP-D4's structures, which a learned potential proposed, and with B3LYP-D4's vibrations. Any CCSD(T) is Psi4 1.11's DLPNO, with MP2's correction to the basis limit and ωB97M-V's solvation. The separate reactants are the cluster alone, and the etchant with its waters, each at 1 mol/L but for water, which is pure. Every method's barrier is along the path whose top is the lowest found by ωB97M-V, though it may start from a minimum beside that path, and every method's highest free energy is on that same path, which needn't be the lowest by the other methods. These calculations missed their check against measurements. ωB97M-V's barriers are 13 kJ/mol (17%) off on average for molecules in water, and order 49 of 53 clearly different pairs rightly, but its differences are about as far off as the measured ones are large. Against films' etch rates it's 27 kJ/mol (30%) off for Si, Ge and their compounds, and 44 (54%) too low for metals' oxides. It orders only 24 of 35 clear pairs of films rightly, and wrongly makes nitride faster than silica in dilute HF, and Ge slower than Si in H₂O₂.", "The etchant's parts start together, and the cost of bringing them together from a dilute bath is left out."], "members": [{"member": "SiH₃–SiH₃", "ωB97M-V": 131.4, "PBE0-D3(BJ)": 131.6, "r²SCAN-D4": 135.8, "LC-ωPBE-D3(BJ)": 140.3, "CCSD(T)": 137.7, "ωB97M-V in C-PCM": 140.2}, {"member": "SiH₂(SiH₃)–SiH₃", "ωB97M-V": 126.4, "PBE0-D3(BJ)": 130.8, "r²SCAN-D4": 133.0, "LC-ωPBE-D3(BJ)": 135.0, "CCSD(T)": 135.2, "ωB97M-V in C-PCM": 131.1}, {"member": "SiH(SiH₃)₂–SiH₃", "ωB97M-V": 138.6, "PBE0-D3(BJ)": 141.8, "r²SCAN-D4": 144.5, "LC-ωPBE-D3(BJ)": 146.7, "CCSD(T)": 148.7, "ωB97M-V in C-PCM": 147.6}], "agreement": {"margin": 4.0, "all methods": {"on_each_member's_sign": {"agree": 3, "disagree": 0}, "on_each_pair's_order": {"agree": 2, "disagree": 0, "too_close_to_tell": 1}}, "PBE0-D3(BJ) against ωB97M-V": {"on_each_member's_sign": {"agree": 3, "disagree": 0}, "on_each_pair's_order": {"agree": 2, "disagree": 0, "too_close_to_tell": 1}, "mean_difference": 2.6, "mean_absolute_difference_as_percent_of_the_mean_size": 2.0, "mean_absolute_difference_in_changes_between_members_as_percent_of_their_mean_size": 34.4}, "r²SCAN-D4 against ωB97M-V": {"on_each_member's_sign": {"agree": 3, "disagree": 0}, "on_each_pair's_order": {"agree": 2, "disagree": 0, "too_close_to_tell": 1}, "mean_difference": 5.63, "mean_absolute_difference_as_percent_of_the_mean_size": 4.3, "mean_absolute_difference_in_changes_between_members_as_percent_of_their_mean_size": 18.0}, "LC-ωPBE-D3(BJ) against ωB97M-V": {"on_each_member's_sign": {"agree": 3, "disagree": 0}, "on_each_pair's_order": {"agree": 3, "disagree": 0}, "mean_difference": 8.53, "mean_absolute_difference_as_percent_of_the_mean_size": 6.5, "mean_absolute_difference_in_changes_between_members_as_percent_of_their_mean_size": 6.6}, "CCSD(T) against ωB97M-V": {"on_each_member's_sign": {"agree": 3, "disagree": 0}, "on_each_pair's_order": {"agree": 2, "disagree": 0, "too_close_to_tell": 1}, "mean_difference": 8.4, "mean_absolute_difference_as_percent_of_the_mean_size": 6.4, "mean_absolute_difference_in_changes_between_members_as_percent_of_their_mean_size": 31.1}, "ωB97M-V in C-PCM against ωB97M-V": {"on_each_member's_sign": {"agree": 3, "disagree": 0}, "on_each_pair's_order": {"agree": 3, "disagree": 0}, "mean_difference": 7.5, "mean_absolute_difference_as_percent_of_the_mean_size": 5.7, "mean_absolute_difference_in_changes_between_members_as_percent_of_their_mean_size": 35.2}}}, {"quantity": "the free energy of the whole reaction with the neutral reagent, between separate molecules with no explicit water at 25 °C, in kJ/mol", "methods_and_checks": ["Each cluster is a free molecule, whose name gives the bond that breaks after a dash, or as atoms 1 and 2 of its SMILES, and one step's rate isn't a film's etch rate. The functionals' values are def2-TZVPD single points by PySCF 2.15.1, in SMD water unless another continuum is named, on B3LYP-D4's structures, which a learned potential proposed, and with B3LYP-D4's vibrations. Any CCSD(T) is Psi4 1.11's DLPNO, with MP2's correction to the basis limit and ωB97M-V's solvation. The separate reactants are the cluster alone, and the etchant with its waters, each at 1 mol/L but for water, which is pure.", "Against eight measured equilibria, ωB97M-V's net reactions are 28 kJ/mol (109%) too favourable for the four in which HF replaces a borate's OH, and 6 (47%) off on average for the rest."], "members": [{"member": "SiH₃–SiH₃", "ωB97M-V": -89.6, "PBE0-D3(BJ)": -73.9, "r²SCAN-D4": -81.3, "LC-ωPBE-D3(BJ)": -77.2, "CCSD(T)": -85.0, "ωB97M-V in C-PCM": -87.4}, {"member": "SiH₂(SiH₃)–SiH₃", "ωB97M-V": -83.7, "PBE0-D3(BJ)": -67.8, "r²SCAN-D4": -74.9, "LC-ωPBE-D3(BJ)": -70.9, "CCSD(T)": -78.4, "ωB97M-V in C-PCM": -81.5}, {"member": "SiH(SiH₃)₂–SiH₃", "ωB97M-V": -77.0, "PBE0-D3(BJ)": -60.8, "r²SCAN-D4": -67.9, "LC-ωPBE-D3(BJ)": -63.6, "CCSD(T)": -71.3, "ωB97M-V in C-PCM": -74.8}], "agreement": {"margin": 4.0, "all methods": {"on_each_member's_sign": {"agree": 3, "disagree": 0}, "on_each_pair's_order": {"agree": 3, "disagree": 0}}, "PBE0-D3(BJ) against ωB97M-V": {"on_each_member's_sign": {"agree": 3, "disagree": 0}, "on_each_pair's_order": {"agree": 3, "disagree": 0}, "mean_difference": 15.9, "mean_absolute_difference_as_percent_of_the_mean_size": 19.1, "mean_absolute_difference_in_changes_between_members_as_percent_of_their_mean_size": 4.0}, "r²SCAN-D4 against ωB97M-V": {"on_each_member's_sign": {"agree": 3, "disagree": 0}, "on_each_pair's_order": {"agree": 3, "disagree": 0}, "mean_difference": 8.73, "mean_absolute_difference_as_percent_of_the_mean_size": 10.5, "mean_absolute_difference_in_changes_between_members_as_percent_of_their_mean_size": 6.3}, "LC-ωPBE-D3(BJ) against ωB97M-V": {"on_each_member's_sign": {"agree": 3, "disagree": 0}, "on_each_pair's_order": {"agree": 3, "disagree": 0}, "mean_difference": 12.9, "mean_absolute_difference_as_percent_of_the_mean_size": 15.4, "mean_absolute_difference_in_changes_between_members_as_percent_of_their_mean_size": 7.9}, "CCSD(T) against ωB97M-V": {"on_each_member's_sign": {"agree": 3, "disagree": 0}, "on_each_pair's_order": {"agree": 3, "disagree": 0}, "mean_difference": 5.2, "mean_absolute_difference_as_percent_of_the_mean_size": 6.2, "mean_absolute_difference_in_changes_between_members_as_percent_of_their_mean_size": 8.7}, "ωB97M-V in C-PCM against ωB97M-V": {"on_each_member's_sign": {"agree": 3, "disagree": 0}, "on_each_pair's_order": {"agree": 3, "disagree": 0}, "mean_difference": 2.2, "mean_absolute_difference_as_percent_of_the_mean_size": 2.6, "mean_absolute_difference_in_changes_between_members_as_percent_of_their_mean_size": 0.0}}}]}